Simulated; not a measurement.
{"formula": "Zr3TeCl7", "space_group": "P3m1", "property": "Bader charges", "method": {"name": "r²SCAN+rVV10, with Bader's analysis of the density", "program": "our DFT code", "known_error": "In our tests on over 100 crystals, our DFT code's and VASP's mean charges of an element differed by 0.01 e in the median, and by about 0.3 e at most, in perchlorates, where our DFT code's match a calculation with all the electrons."}, "notes": ["A Bader charge is not an oxidation state: in a salt it's usually smaller, and in an alloy it also counts how the atoms share the space.", "Our own script averages the atoms' charges, and gives any maximum of the density on a bond between two like atoms of a non-metal or metalloid to those atoms.", "The values leave out spin–orbit coupling.", "The remaining notes are on the crystal's structure and ground state.", "Without a U, the gap in r²SCAN+rVV10 of a compound with moments on an open d shell can be several times too narrow.", "r²SCAN+rVV10 can choose the wrong magnetic order, or give one to a crystal that really has none."], "caution": "The crystal's structure or ground state is in some doubt; see the notes after the results.", "structure": {"cell": {"a": 7.306, "c": 6.601}, "sites": [["Zr", "3d", 0.1509, 0.8491, 0], ["Te", "1a", 0, 0, 0.3134], ["Cl", "1b", "1/3", "2/3", 0.7786], ["Cl", "3d", 0.4964, 0.5036, 0.2015], ["Cl", "3d", 0.8341, 0.1659, 0.7661]], "relaxed_in": "r²SCAN+rVV10", "starting_structure": "a calculated one from the Alexandria database"}, "values": {"mean_charges_e": {"Zr": 1.91, "Te": -0.84, "Cl": -0.7}, "mean_basin_volumes_Å3": {"Zr": 14.1, "Te": 41.1, "Cl": 30.7}}, "ground_state": {"method": "r²SCAN+rVV10", "program": "our DFT code", "energy_above_hull_meV_per_atom": 5, "magnetic_order": "antiferromagnetic"}, "notes_on_the_results": {"notes": ["The basins leave out 2% of the cell, where the density is under 0.001 electrons per bohr³.", "The remaining notes are on the crystal's structure and ground state.", "In its magnetic order, a distortion shifts atoms by up to 0.01 Å, which is averaged out in the structure that is given."]}, "run_times": {"this_property": ["Our DFT code, r²SCAN+rVV10 single point with Bader charges (22 atoms, 72 k-points, spin-polarised): 39 s on 16 vCPUs (AMD EPYC)."]}}